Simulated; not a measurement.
{"formula": "Ca2Sb2O7", "space_group": "Imma", "property": "point defect", "of": {"defect": "F on O's site", "site": ["O", "8h", 0, 0.0938, 0.2713]}, "method": {"name": "r²SCAN supercell at one k-point, searched from several starting structures in PBEsol, corrected for its size, and set against HSE06's band edges", "program": "VASP 6.6.1, with our DFT code for the band edges and the permittivity, and pydefect 0.10.1 for the correction", "known_error": "Twenty donors' levels were 0.15 eV from measured ones on average, but the seven deeper than 0.1 eV were 0.4 off and the worst 1.4; formation energies were 0.5 eV off for Schottky and Frenkel pairs, nearly all in halides, and a like calculation of neutral oxygen vacancies was 0.8 eV off."}, "notes": ["The remaining notes are on the crystal's structure and ground state.", "The gap in r²SCAN is typically 20 to 30% too narrow, by our tests."], "caution": "Some of these results are doubtful; see the notes after them.", "structure": {"cell": {"a": 7.314, "b": 10.228, "c": 7.479}, "sites": [["Ca", "4a", 0, 0, 0], ["Ca", "4c", 0.25, 0.25, 0.25], ["Sb", "4b", 0, 0, 0.5], ["Sb", "4d", 0.25, 0.25, 0.75], ["O", "4e", 0, 0.25, 0.8472], ["O", "8h", 0, 0.0938, 0.2713], ["O", "16j", 0.2086, 0.1182, 0.5634]], "relaxed_in": "r²SCAN", "starting_structure": "a calculated one from the Materials Project"}, "values": {"host_band_gap_eV": 3.78, "stable_charges": null, "transition_levels": [{"charges": "+1/0", "above_valence_band_eV": null, "below_conduction_band_eV": null}, {"charges": "0/-1", "above_valence_band_eV": null, "below_conduction_band_eV": null}], "formation_energy_with_fermi_level_at_valence_band_top_eV": {"+1": -2.4, "0": null, "-1": 4.26}, "formation_energy_with_fermi_level_in_mid_gap_eV": -0.51, "growth_for_these_energies": {"favours_the_defect": "most", "chemical_potentials_from_elements_at_0_K_eV": {"F": -3.77, "O": -2.14}, "in_equilibrium_with": ["solid CaF₂ from the Materials Project", "solid Sb₂O₃ from the Materials Project"]}, "unpaired_electrons": {"+1": 0, "0": 1, "-1": 0}}, "ground_state": {"method": "r²SCAN", "program": "our DFT code", "energy_above_hull_meV_per_atom": 0, "magnetic_order": "none"}, "notes_on_the_results": {"notes": ["Charges from +1 to −1 were calculated, in a supercell of 88 atoms whose images lie 10.5 Å apart. There, at one mean-value k-point, away from Γ, VASP relaxed 13 defect structures with PBEsol, and then, with r²SCAN, the best at each charge that the defect held. A relaxation stops, often at its first step in the second functional, once it is predicted to gain under 4 meV more in the first or 8 meV in the second, and that gain is counted. One that runs out of steps may have up to 50 meV left. The size correction (after Kumagai and Oba) uses a static permittivity of 12 to 21 by axis. Of three sites it is on the one that is lowest at a charge of +1, by 0.73 and 1.01 eV in PBEsol. Its other charges were started only there, and on another site its levels may differ.", "Aligned by the mean electrostatic potential, HSE06's valence-band top lies 0.84 eV below r²SCAN's, and its conduction-band bottom 0.29 eV above r²SCAN's, whose gap is 2.65 eV with the supercell's settings. These values leave out spin–orbit coupling, which hardly changes the ground state's gap. Unless it is said below, a deep level stays put while those edges move, so its depth changes by that edge's shift.", "The charges' crossing (+1/−1) lies 3.34 eV above the valence-band top.", "At a charge of +1, it has 1 Sb at 2.17 Å, 3 Ca at 2.28 to 2.56 Å and 2 O at 2.63 Å, where O had 1 Sb at 1.96 Å, 3 Ca at 2.24 to 2.43 Å and 2 O at 2.68 Å. At a charge of −1, it has 3 Ca at 2.21 Å, where O had 1 Sb at 1.96 Å and 3 Ca at 2.24 to 2.43 Å (of which 1 Sb is now 2.83 Å away), and lies 0.8 Å off the site. At a charge of 0 the defect has the localised electron. 33% of its orbital is on one Sb, with 44% in all on four O nearby. The Sb's 5 bonds to O, of 1.91 to 1.97 Å, lengthen by between 0.02 and 0.12 Å, and its bond to F, of 2.17 Å, lengthens by 0.47 Å.", "The following capture's numbers are only for information, and aren't settled, since the energy of one of its two charges isn't. At a charge of 0 the defect can capture a hole from the valence-band top, which frees 3.07 eV. The atoms then move, by 3.6 amu^½ Å in mass-weighted distance, and give 1.72 eV to phonons, so the emission peaks at 1.35 eV. Of that relaxation, 0.37 eV is the correction for the cell's size, mostly for the ions' polarisation beyond it. The motion and its forces are only those within the cell. By the forces that set off that motion, the phonons' mean energy is 55 meV, and so the Huang–Rhys factor is 32. That makes the band 0.72 eV wide at half its height in the cold, and 0.82 eV at 300 K. The two states' parabolas cross 0.26 eV up, which is the classical barrier to capture without light. Any error in HSE06's gap passes into these energies.", "At a charge of 0 the electron is loosely trapped. In our tests such ones came out up to 1.1 eV deeper than in HSE06, so that charge's energy and levels aren't settled.", "These numbers aren't settled, and are only for information. The charges that came out stable are +1, 0 and −1. With the Fermi level at the valence-band top, the formation energy came out at 0.67 eV at a charge of 0. A localised carrier's energy is from an orbital of the distorted cell without it, and moves with its band edge from r²SCAN to HSE06. Counted from the valence-band top, the runs put the level (+1/0) at 3.07 eV and the level (0/−1) at 3.60 eV.", "F₂ and O₂ are taken as no richer than at 1000 K and 1 bar, and all else is at 0 K. With the Fermi level less than 2.40 eV above the valence-band top its energy is below zero, so it would form until it had pushed the Fermi level back.", "Only the nearest neighbours are listed, so longer bonds may be left out. HSE06 often makes so wide a gap too narrow, by a few tenths of an eV or, in the widest, by over 2 eV, so levels may lie further from one edge or both than is given, and one just inside the true gap may be missed. The edges' error also passes into the formation energies of charged states, and of those with a shallow or localised carrier.", "The remaining notes are on the crystal's structure and ground state.", "Only estimates put some other structures of this formula higher, so one may still be lower. They rest partly on a stored DFT result in our DFT code's r²SCAN+rVV10, shifted by a fit to the scale of our DFT code's r²SCAN, and partly on structures that a learned potential relaxed, and DFT didn't."]}, "run_times": {"this_property": ["Our DFT code, r²SCAN single point (22 atoms, 45 k-points): 6 s on 4 vCPUs (Intel Xeon 6975P-C).", "Our DFT code, HSE06 single point with band energies (22 atoms, 45 k-points, bands at 2 k-points): 1.9 min on 16 vCPUs (AMD EPYC).", "Our DFT code, r²SCAN single point with band energies (22 atoms, 4×4×4 k-mesh, bands at 4 k-points): 14 s on 4 vCPUs (Intel Xeon 6975P-C).", "Our DFT code, r²SCAN DFPT Γ-point phonons, permittivity and Born charges with their ground state (22 atoms, 45 k-points, further k-points of its own for the field's response): 55 s on 16 vCPUs (AMD EPYC).", "pydefect, finite-size charge corrections, 15 runs: 2 to 4 s each on 4 vCPUs (AMD EPYC), summing to 39 s.", "Its runs, timed or not, include those on the perfect crystal, and any on an element, but not those behind its hull of competing phases."]}}